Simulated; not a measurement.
{"formula": "BaLa2Se4", "space_group": "Cmcm", "property": "spin–orbit splittings at the band edges", "method": {"name": "r²SCAN with spin–orbit coupling", "program": "dft", "known_error": "In our tests on 11 semiconductors with no atom heavier than tellurium, r²SCAN's split-off energies were typically 5% under the measured ones (in Carrier and Wei, arXiv:cond-mat/0403409), while its gaps are usually too narrow, and its spin splittings have had only one test against measurement (Sakano et al., arXiv:1205.3005)."}, "notes": ["The bands, and so the gap, were made self-consistent with spin–orbit coupling, with no atom moved.", "The crystal has an inversion, which with time reversal keeps every level twofold, so no band's spins are split.", "Coordinates of k are in the reciprocal axes of the conventional cell.", "The remaining notes are on the crystal's structure and ground state.", "The gap in r²SCAN+rVV10 is typically 20 to 30% too narrow, by our tests."], "caution": "Some of these results are doubtful; see the notes after them.", "structure": {"cell": {"a": 4.364, "b": 14.355, "c": 14.494}, "sites": [["Ba", "4c", 0, 0.1124, 0.25], ["La", "8f", 0, 0.3661, 0.0686], ["Se", "4a", 0, 0, 0], ["Se", "4c", 0, 0.4511, 0.25], ["Se", "8f", 0, 0.2688, 0.616]], "relaxed_in": "r²SCAN+rVV10", "starting_structure": "a calculated one from the Alexandria database"}, "values": {"r²SCAN_gap_without_the_coupling_eV": 1.66, "r²SCAN_gap_with_the_coupling_eV": 1.59, "valence_top_at": "Γ", "conduction_bottom_at": "zone-boundary point k = (0, 1, 0)", "valence_spin_splitting_meV": 0, "valence_spin_splitting_coefficient_α_eV_Å": 0, "conduction_spin_splitting_meV": 0, "conduction_spin_splitting_coefficient_α_eV_Å": 0}, "ground_state": {"method": "r²SCAN+rVV10", "program": "dft", "energy_above_hull_meV_per_atom": 39, "magnetic_order": "none"}, "notes_on_the_results": {"notes": ["Without the coupling, the valence edge at Γ has three levels within 244 meV. With it, the second pair of levels there lies 123 meV lower than the first, and the third 389 meV lower. The closest fit to one threefold level has a split-off energy of 274 meV. That doesn't count as a value, since without the coupling another level lies only 93 meV beyond them, and may be among those pairs.", "Without the coupling, the conduction edge isn't a threefold level that lies clear of the other bands, so it gets no split-off energy.", "The remaining notes are on the crystal's structure and ground state.", "The crystal lies 39 meV per atom above another structure of this formula, one from the Materials Project in space group I-42d."]}, "run_times": {"this_property": ["r²SCAN single point, 2 runs (14 atoms): 16 s (24 k-points) and 24 s (80 k-points) on 4 vCPUs (AMD EPYC).", "r²SCAN single point with band energies (14 atoms, 24 k-points, bands at 60 k-points): 16 s on 16 vCPUs (AMD EPYC).", "r²SCAN single point with band energies (14 atoms, 24 k-points, bands at 11 k-points): 20 s on 4 vCPUs (AMD EPYC).", "r²SCAN+SOC single point with band energies (14 atoms, 24 k-points, with a search for the band edges over many further k-points): 30 s on 16 vCPUs (AMD EPYC).", "Together these used 16 vCPU-minutes."]}}